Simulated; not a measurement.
{"formula": "La2GaN3", "space_group": "C2/c", "property": "point defect", "of": {"defect": "Ga vacancy"}, "method": {"name": "HSE06 supercell at one k-point, with the atoms held where r²SCAN left them after a search in PBEsol, and corrected for its size", "program": "VASP 6.6.1, with our DFT code for the band gap and the permittivities, and pydefect 0.10.1 for the correction"}, "notes": ["Charges from +3 to −3 were calculated, in a supercell of 72 atoms whose images lie 10.2 Å apart. There, at one mean-value k-point, away from Γ, VASP relaxed 49 defect structures with PBEsol, and then, with r²SCAN, the best at each charge that the defect held. A relaxation stops, often at its first step in the second functional, once it is predicted to gain under 4 meV more in the first or 8 meV in the second, and that gain is counted. One that runs out of steps may have up to 50 meV left. The size correction (after Kumagai and Oba) uses a static permittivity of 35 to 42 by axis.", "At a charge of −1 or above, the vacancy's holes can bond the anions around it in many ways. So further starting structures brought those anions together, or moved one towards the empty site. The most promising new structures, if any, were also relaxed in r²SCAN, and count where it finds them clearly lower. A still lower one isn't ruled out. Much of the conduction-band bottom lies on La, whose 4f levels r²SCAN misplaces, so the defect's levels are less sure than usual.", "Only the nearest neighbours are listed, so longer bonds may be left out.", "The remaining notes are on the crystal's structure and ground state.", "The gap in r²SCAN is typically 20 to 30% too narrow, by our tests."], "caution": "Some of these results are doubtful; see the notes after them.", "values": {"host_band_gap_eV": 2.63, "stable_charges": [3, -3], "further_charges_may_be_stable": true, "transition_levels": [{"charges": "+3/-3", "above_valence_band_eV": 1.25, "below_conduction_band_eV": 1.37}]}, "structure": {"cell": {"a": 5.714, "b": 10.932, "c": 11.993, "beta": 93.48}, "sites": [["La", "8f", 0.2391, 0.1053, 0.4252], ["La", "8f", 0.2395, 0.2068, 0.8491], ["Ga", "8f", 0.2308, 0.4985, 0.3372], ["N", "4e", 0, 0.5982, 0.25], ["N", "4e", 0, 0.9926, 0.25], ["N", "8f", 0.1741, 0.3229, 0.3703], ["N", "8f", 0.2176, 0.1005, 0.0286]], "relaxed_in": "r²SCAN", "starting_structure": "a calculated one from the Materials Project"}, "ground_state": {"method": "r²SCAN", "program": "our DFT code", "energy_above_hull_meV_per_atom": 0, "magnetic_order": "none"}, "notes_on_the_results": {"notes": ["VASP then ran HSE06 on eight of the defect's structures and on the perfect cell, with the atoms held. Those are the states that were stable in r²SCAN or might become so, and the hybrid hasn't tested any other charge. The valence-band top is the perfect cell's highest level, moved by r²SCAN's step from its k-point to the true top, and the gap of 2.6 eV is HSE06's by our DFT code.", "As the Fermi level rises through the gap, the defect's charge goes from +3 to −3. (+3/−3) lies 1.25 eV above the valence-band top and 1.37 eV below the conduction-band bottom. It takes more than one electron at once (negative U), and there the charge +2 lies 0.03 eV higher, +1 lies 0.06 eV higher, 0 lies 0.29 eV higher, −1 lies 0.47 eV higher and −2 lies 0.44 eV higher.", "Counting from the valence-band top, the study from r²SCAN's energies, in the same gap, has (+3/−3) at 1.19 eV.", "At a charge of −3, its 4 nearest N (at first 1.91 to 1.99 Å away) move by up to 0.3 Å outwards. At a charge of +3, one N atom nearby moves 1.9 Å, into the empty site, and then has 2 N at 1.33 Å.", "At a charge of +1, HSE06 leaves a force of 0.8 eV/Å, net of any in the perfect cell, on an atom of a localised state that misses being stable by 0.06 eV, so that state might gain up to some tenths of an eV by relaxing.", "The study in r²SCAN has these doubts, which the hybrid hasn't tested. With the Fermi level at the valence-band top, N on Ga's site and a distant vacancy of N together cost 0.9 eV less, so there this vacancy may turn into such a pair.", "HSE06 often makes so wide a gap too narrow, by a few tenths of an eV or, in the widest, by over 2 eV, so levels may lie further from one edge or both than is given, and one just inside the true gap may be missed."], "on_the_method": {"known_error": "This sort of defect wasn't checked systematically, but donors' levels deeper than 0.1 eV were 0.3 eV from measured ones on average, and anion vacancies' 0.5 eV."}}, "run_times": {"this_property": ["Our DFT code, r²SCAN single point (24 atoms, 30 k-points): 16 s on 4 vCPUs (AMD EPYC).", "Our DFT code, HSE06 single point with band energies (24 atoms, 30 k-points, bands at 3 k-points): 4.5 min on 16 vCPUs (AMD EPYC).", "Our DFT code, r²SCAN single point with band energies (24 atoms, 75 k-points, bands at 4 k-points): 12 s on 16 vCPUs (AMD EPYC).", "Our DFT code, r²SCAN DFPT Γ-point phonons, permittivity and Born charges with their ground state (24 atoms, 48 k-points, further k-points of its own for the field's response): 1.7 min on 16 vCPUs (AMD EPYC).", "pydefect, finite-size charge corrections, 72 runs: 2 to 7 s each on 4 vCPUs (AMD EPYC), summing to 3.2 min.", "Its runs, timed or not, include those on the perfect crystal, and the semilocal search for the defect's structures."]}}